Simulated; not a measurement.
{"material": "amorphous SiO₂/largely crystalline HfO₂ with an oxide layer of 50% Al and 50% Ra", "family": "dipole layers between amorphous silica and largely crystalline hafnia", "design": {"dopant": "Ra", "codopant": "Al", "share": 50}, "added_cations_1e14_per_cm2": {"Al": 3.63, "Ra": 3.63}, "method": "Learned potentials made this structure. NEP89 quenched the two films, and PET-MAD relaxed them, and then, with every mass set to 25 u, melted the middle of the stack at 5000 K, held it at 3200 K for 4.5 ps, cooled it to 1400 K in 9 ps and then to 100 K, and relaxed it. r²SCAN at 500 eV (PAW, Γ point, dipole correction) then relaxed it for up to 12 steps, towards 0.12 eV/Å. Atoms tagged 0 stayed where the potentials put them, and those tagged 2 moved as one body. The undoped stacks' and crystalline oxides' values were calculated beforehand in the DFT code, with the same PAW files. A threshold shift is the vacuum step of a blank, which is the same stack with a layer of HfO₂, less this stack's.", "check_against_measurements": "This method missed its check: for six elements, differences between mean shifts were 0.32 V off, where 0.25 was allowed and predicting no change gives 0.44. That supports a large change's direction, and not its size. The other quantities are unchecked. Measured with Al alone, in other stacks: +40 mV for each 10¹⁴/cm² (Suarez-Segovia et al., IEEE Electron Device Letters), and +0.12 V for 0.56 nm of its oxide (Zheng et al., IEEE Transactions on Electron Devices, 2022). No measured shift was compared for Ra.", "limits": "There is no silicon channel, gate metal or fixed charge, and the layer was put at the interface by hand. The potentials have no explicit long-range electrostatics. PET-MAD's energies favour large dipoles more than r²SCAN's do, so it probably exaggerates differences between layers. The slab's free faces can set its gap. The melt's height is fixed by an assumed volume for each oxide, which the added thickness mostly repeats.", "note": "This is one small glass. Its step scatters from glass to glass by 0.6 to 1.2 V, depending on the layer, so only the mean of many is a prediction. A state's shares are as the DFT code divides it among the atoms, and another division would give other shares.", "zero_of_the_shifts": "The blank only adds HfO₂ to HfO₂, which should shift nothing, yet its vacuum step lies 0.26 ± 0.05 V from that of the stack with no layer, for an unknown cause. So the zero of these shifts is unsure by about that much, and those from the blank were mostly more negative than the measured ones.", "threshold_shift_of_all_cells_V": {"mean": -0.494, "standard_error": 0.077, "cells": 127, "mean_from_the_stack_with_no_layer": -0.227}, "r2SCAN": {"vacuum_step_hafnia_less_silica_eV": -1.573, "slab_gap_eV": 4.076, "highest_filled_state_shares": {"Si": 0.04, "O": 0.94, "Hf": 0.0, "Al": 0.0, "Ra": 0.02}, "lowest_empty_state_shares": {"Si": 0.0, "O": 0.41, "Hf": 0.56, "Al": 0.0, "Ra": 0.03}, "threshold_shift_V": -0.829, "largest_force_left_eV_per_angstrom": 0.496, "dopants": {"Al": {"effective_coordination_number": 4.2, "oxygen_bond_angstrom": 1.786, "share_of_its_oxygens_on_Si": 0.44, "share_of_its_oxygens_on_Hf": 0.62}, "Ra": {"effective_coordination_number": 5.17, "oxygen_bond_angstrom": 2.764, "share_of_its_oxygens_on_Si": 0.41, "share_of_its_oxygens_on_Hf": 0.64}}, "Si_O_Si_bridges": 41, "oxygens_on_one_Si": 14, "O_O_bonds": 0}, "structure_from_the_learned_potentials": {"cell_angstrom": [10.5, 10.5, 29.0], "elements": "Si O O O O O Si Si Si O O Si O O O O Si O Si O O Si Si O O O Si O O Si O O Si Si O Si O Si O O Si Si Si O O O O O Si O O O O O O O O O Si O O O Si O Si O Si O O O Si O Hf Hf Hf O O O O O O O O O O O O Hf Hf Hf O O Hf Hf Hf O Hf Hf O Hf Hf O O O O O Hf O O O Hf Hf O Hf O O O Hf O Hf O O O O O O O O Hf O O O O O O Hf Hf Hf O Hf O O O O O O O O O O Al Ra Al O O Al Ra Ra O Ra O Al", "tags": "111000101110100101011000000101000111100011001001010100101011011010010101222211222112211111121122212121211122111121112212211112222212212122211122111111111111111111", "positions_angstrom": [[7.162, 5.728, 12.786], [8.89, 5.364, 9.733], [4.208, 10.096, 9.569], [1.648, 9.165, 5.466], [3.771, 7.743, 5.088], [7.476, 1.032, 5.729], [2.036, 1.086, 13.757], [8.667, 5.42, 8.142], [8.63, 4.133, 10.745], [0.903, 0.757, 12.576], [7.289, 3.366, 10.203], [5.131, 8.196, 5.875], [10.142, 3.495, 10.837], [7.151, 5.95, 8.022], [3.136, 3.356, 7.031], [6.473, 6.601, 11.655], [9.757, 3.975, 6.119], [8.207, 4.593, 12.269], [4.71, 3.02, 7.003], [2.587, 1.535, 10.75], [1.7, 4.306, 9.234], [0.182, 9.459, 6.082], [2.316, 7.725, 5.784], [6.136, 0.165, 7.751], [9.752, 8.157, 5.744], [8.655, 4.036, 7.308], [6.038, 0.501, 6.191], [2.106, 9.455, 11.034], [9.465, 2.635, 5.314], [1.022, 4.492, 10.726], [4.958, 1.707, 6.065], [1.26, 6.576, 5.365], [10.224, 6.617, 5.929], [3.629, 8.99, 10.596], [7.47, 0.349, 17.646], [5.854, 2.602, 9.991], [9.188, 7.916, 17.829], [5.891, 5.716, 7.033], [1.317, 1.88, 8.333], [0.708, 3.971, 6.836], [5.821, 10.272, 9.278], [3.25, 2.708, 11.676], [0.189, 0.71, 8.491], [9.818, 6.382, 7.501], [8.13, 6.802, 13.656], [0.458, 9.828, 7.658], [9.933, 0.17, 5.366], [6.242, 1.055, 10.192], [9.016, 1.282, 6.082], [2.836, 10.181, 13.811], [6.062, 6.858, 5.859], [0.149, 0.385, 10.079], [9.345, 1.273, 7.703], [4.539, 5.926, 7.925], [3.536, 7.59, 9.771], [2.402, 7.455, 7.394], [5.809, 7.796, 14.431], [9.585, 5.311, 5.191], [1.433, 0.458, 11.067], [2.208, 3.931, 11.728], [4.741, 8.423, 7.446], [4.571, 8.77, 11.894], [7.358, 8.25, 14.018], [5.104, 2.772, 8.547], [6.155, 9.936, 17.35], [5.697, 9.625, 5.368], [1.774, 3.389, 7.902], [0.694, 5.947, 11.224], [5.662, 4.224, 6.433], [3.188, 2.162, 13.228], [3.788, 7.325, 8.201], [6.568, 8.979, 9.869], [4.415, 4.526, 23.472], [7.915, 9.779, 23.491], [6.165, 1.862, 22.376], [7.915, 0.747, 22.098], [2.295, 7.333, 20.337], [9.375, 9.86, 19.726], [6.166, 8.485, 23.86], [4.416, 3.274, 21.888], [7.918, 8.528, 21.905], [0.481, 4.111, 17.909], [6.189, 7.309, 20.228], [6.163, 5.674, 23.905], [6.162, 0.428, 23.912], [3.891, 2.268, 17.917], [6.288, 2.154, 20.244], [4.201, 9.214, 14.823], [4.802, 8.893, 19.837], [5.945, 6.284, 18.122], [5.786, 4.604, 19.28], [4.415, 0.746, 22.09], [10.061, 5.885, 18.436], [1.888, 8.094, 16.537], [4.414, 9.781, 23.487], [0.914, 0.748, 22.091], [0.915, 4.528, 23.478], [7.772, 4.044, 19.879], [4.417, 8.526, 21.904], [7.897, 0.949, 19.569], [7.913, 4.526, 23.476], [1.302, 1.646, 15.051], [2.665, 0.431, 23.908], [8.046, 2.814, 18.392], [7.277, 9.116, 12.691], [2.93, 4.589, 19.33], [2.666, 7.116, 22.385], [9.661, 3.234, 23.851], [7.932, 5.883, 18.818], [2.63, 2.074, 20.24], [4.327, 3.154, 19.659], [0.841, 8.861, 19.886], [9.668, 8.487, 23.861], [8.05, 8.266, 19.59], [1.512, 6.62, 17.915], [1.094, 1.571, 18.176], [7.915, 6.002, 22.092], [9.664, 1.865, 22.38], [5.717, 10.086, 15.815], [9.666, 7.118, 22.386], [2.667, 5.675, 23.905], [6.675, 9.85, 20.059], [4.867, 10.301, 18.309], [9.892, 7.324, 20.182], [1.176, 9.406, 17.987], [2.666, 3.235, 23.843], [0.91, 3.274, 21.894], [9.666, 0.43, 23.912], [2.665, 1.864, 22.374], [7.914, 3.275, 21.89], [3.324, 7.488, 15.235], [9.665, 5.675, 23.906], [0.916, 5.999, 22.092], [6.505, 8.404, 17.908], [0.915, 8.525, 21.904], [0.742, 3.008, 19.606], [0.915, 9.781, 23.486], [6.166, 7.117, 22.384], [6.164, 3.233, 23.845], [2.804, 0.509, 18.225], [9.757, 4.568, 20.001], [7.121, 6.365, 16.304], [4.416, 6.0, 22.087], [2.665, 8.487, 23.858], [6.2, 5.084, 13.95], [9.601, 1.937, 20.278], [2.854, 9.806, 19.86], [3.062, 9.82, 16.443], [9.671, 5.809, 16.379], [4.744, 3.04, 11.142], [2.819, 6.294, 19.085], [0.322, 7.828, 12.659], [8.722, 7.308, 16.251], [0.391, 8.282, 15.394], [8.234, 8.734, 15.266], [5.671, 6.178, 15.232], [9.965, 0.156, 16.404], [8.244, 3.828, 15.901], [4.179, 7.305, 18.557], [2.48, 3.831, 16.165], [4.826, 5.454, 16.586], [6.258, 8.334, 11.441]]}, "structure_after_r2SCAN": {"cell_angstrom": [10.5, 10.5, 29.0], "elements": "Si O O O O O Si Si Si O O Si O O O O Si O Si O O Si Si O O O Si O O Si O O Si Si O Si O Si O O Si Si Si O O O O O Si O O O O O O O O O Si O O O Si O Si O Si O O O Si O Hf Hf Hf O O O O O O O O O O O O Hf Hf Hf O O Hf Hf Hf O Hf Hf O Hf Hf O O O O O Hf O O O Hf Hf O Hf O O O Hf O Hf O O O O O O O O Hf O O O O O O Hf Hf Hf O Hf O O O O O O O O O O Al Ra Al O O Al Ra Ra O Ra O Al", "tags": "111000101110100101011000000101000111100011001001010100101011011010010101222211222112211111121122212121211122111121112212211112222212212122211122111111111111111111", "positions_angstrom": [[7.139, 5.524, 12.657], [8.908, 5.306, 9.724], [4.279, 10.036, 9.574], [1.648, 9.165, 5.466], [3.771, 7.743, 5.088], [7.476, 1.032, 5.729], [2.353, 1.004, 13.733], [8.667, 5.42, 8.142], [8.666, 4.008, 10.664], [1.135, 0.699, 12.614], [7.394, 3.243, 9.977], [5.131, 8.196, 5.875], [10.202, 3.428, 10.786], [7.151, 5.95, 8.022], [3.136, 3.356, 7.031], [6.541, 6.423, 11.484], [9.757, 3.975, 6.119], [8.084, 4.288, 12.166], [4.71, 3.02, 7.003], [2.73, 1.524, 10.734], [1.713, 4.331, 9.198], [0.182, 9.459, 6.082], [2.316, 7.725, 5.784], [6.136, 0.165, 7.751], [9.752, 8.157, 5.744], [8.655, 4.036, 7.308], [6.038, 0.501, 6.191], [2.233, 9.429, 11.036], [9.465, 2.635, 5.314], [1.059, 4.464, 10.704], [4.958, 1.707, 6.065], [1.26, 6.576, 5.365], [10.224, 6.617, 5.929], [3.742, 8.934, 10.621], [7.729, 0.254, 17.407], [5.917, 2.553, 9.942], [9.45, 7.738, 17.567], [5.891, 5.716, 7.033], [1.317, 1.88, 8.333], [0.708, 3.971, 6.836], [5.877, 10.22, 9.268], [3.369, 2.73, 11.644], [0.189, 0.71, 8.491], [9.818, 6.382, 7.501], [8.277, 6.467, 13.444], [0.458, 9.828, 7.658], [9.933, 0.17, 5.366], [6.272, 1.001, 10.19], [9.016, 1.282, 6.082], [3.322, 10.23, 13.58], [6.062, 6.858, 5.859], [0.272, 0.377, 10.09], [9.345, 1.273, 7.703], [4.539, 5.926, 7.925], [3.577, 7.551, 9.778], [2.402, 7.455, 7.394], [6.13, 7.706, 14.161], [9.585, 5.311, 5.191], [1.585, 0.442, 11.063], [2.302, 3.924, 11.633], [4.741, 8.423, 7.446], [4.773, 8.67, 11.854], [7.684, 7.974, 13.781], [5.104, 2.772, 8.547], [6.444, 9.808, 17.114], [5.697, 9.625, 5.368], [1.774, 3.389, 7.902], [0.695, 5.892, 11.226], [5.662, 4.224, 6.433], [3.321, 2.257, 13.214], [3.788, 7.325, 8.201], [6.651, 8.913, 9.769], [4.684, 4.434, 23.272], [8.184, 9.686, 23.29], [6.433, 1.769, 22.176], [8.184, 0.654, 21.898], [2.54, 7.246, 20.105], [9.641, 9.747, 19.414], [6.435, 8.392, 23.66], [4.685, 3.181, 21.687], [8.187, 8.435, 21.705], [0.83, 3.904, 17.769], [6.426, 7.212, 20.028], [6.431, 5.581, 23.705], [6.43, 0.335, 23.712], [4.114, 2.102, 17.727], [6.545, 2.016, 20.06], [4.584, 9.093, 14.54], [5.079, 8.81, 19.619], [6.152, 6.13, 17.975], [6.071, 4.462, 19.132], [4.684, 0.653, 21.89], [10.328, 5.674, 18.154], [2.331, 7.838, 16.292], [4.683, 9.688, 23.287], [1.183, 0.655, 21.891], [1.183, 4.435, 23.278], [8.051, 3.945, 19.694], [4.686, 8.433, 21.704], [8.149, 0.843, 19.333], [8.182, 4.433, 23.276], [1.712, 1.384, 15.116], [2.934, 0.338, 23.708], [8.279, 2.714, 18.208], [7.685, 8.832, 12.43], [3.298, 4.52, 19.153], [2.935, 7.024, 22.185], [9.93, 3.142, 23.651], [8.168, 5.798, 18.65], [2.893, 2.041, 20.103], [4.581, 3.026, 19.45], [1.111, 8.835, 19.68], [9.937, 8.394, 23.661], [8.338, 8.115, 19.348], [1.81, 6.338, 17.601], [1.325, 1.236, 18.154], [8.184, 5.909, 21.892], [9.933, 1.772, 22.18], [6.049, 9.978, 15.556], [9.935, 7.025, 22.186], [2.935, 5.582, 23.705], [6.948, 9.735, 19.837], [5.148, 10.171, 18.052], [10.175, 7.243, 19.966], [1.54, 9.073, 17.739], [2.935, 3.142, 23.643], [1.179, 3.182, 21.694], [9.935, 0.337, 23.712], [2.934, 1.771, 22.174], [8.183, 3.182, 21.69], [3.955, 7.192, 15.11], [9.933, 5.582, 23.706], [1.185, 5.906, 21.891], [6.792, 8.296, 17.702], [1.184, 8.432, 21.704], [1.012, 2.819, 19.415], [1.184, 9.688, 23.286], [6.434, 7.024, 22.184], [6.432, 3.14, 23.645], [3.085, 0.316, 17.872], [10.018, 4.446, 19.782], [7.148, 6.297, 16.113], [4.685, 5.907, 21.887], [2.934, 8.394, 23.658], [6.108, 5.025, 13.819], [9.828, 1.824, 20.101], [3.142, 9.75, 19.613], [3.445, 9.57, 16.164], [9.674, 5.488, 16.235], [4.875, 3.05, 11.123], [3.058, 6.19, 18.86], [0.216, 7.939, 12.417], [8.798, 7.019, 16.115], [1.007, 8.082, 15.007], [8.639, 8.412, 14.989], [5.564, 6.174, 15.101], [10.229, -0.16, 16.261], [7.837, 3.607, 15.732], [4.415, 7.226, 18.319], [2.74, 3.747, 16.011], [5.073, 5.145, 16.511], [6.436, 8.164, 11.314]]}, "run_times": ["melt and quench of 2 cells with the learned potential PET-MAD, 64 runs (162 atoms): 1,942 to 4,843 s each on 4 vCPUs (AMD EPYC, Intel Xeon).", "r²SCAN relaxation, 128 runs (162 atoms): 213 to 3,487 s each on 16 vCPUs (AMD EPYC, Intel Xeon).", "HSE06 single point, 4 runs (162 atoms): 489 to 642 s each on 16 vCPUs (AMD EPYC)."]}